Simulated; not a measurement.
{"formula": "Ho2NiSn6", "space_group": "Cmmm", "property": "plasma frequency and Fermi velocity", "method": {"name": "r²SCAN", "program": "Our DFT code and BoltzTraP2 26.3.1", "known_error": "In our tests on 28 metals, its plasma frequencies missed the measured ones by 13% in the median and were mostly too high, most of all in the magnets Fe and FeSn, at 1.7 and 2.6 times the measured."}, "notes": ["BoltzTraP2 interpolated the bands from 440 irreducible k-points. The sums over the Fermi surface are at 300 K, without spin–orbit coupling. The plasma frequency is Drude's, unscreened. All electrons are taken to have one mean free path λ, which isn't calculated. Correlations that make electrons heavier are left out.", "The remaining notes are on the crystal's structure and ground state.", "Ho is calculated as trivalent, with its 4f electrons held in the core, so their moment and levels are left out. Its PAW file is pslibrary's, regenerated with an added f projector that was set by agreement with VASP.", "The ground state's values with spin–orbit coupling are our DFT code's without it, plus the changes that VASP finds in r²SCAN, since our DFT code can't add it with our PAW files that hold 4f electrons in the core."], "caution": "The crystal's structure or ground state is in some doubt; see the notes after the results.", "structure": {"cell": {"a": 4.317, "b": 22.728, "c": 4.376}, "sites": [["Ho", "4i", 0, 0.1758, 0], ["Ni", "2c", 0.5, 0, 0.5], ["Sn", "4i", 0, 0.4316, 0], ["Sn", "4j", 0, 0.0693, 0.5], ["Sn", "4j", 0, 0.2937, 0.5]], "relaxed_in": "r²SCAN", "starting_structure": "a calculated one from the Open Quantum Materials Database"}, "values": {"plasma_frequency_eV": 4.51, "rms_fermi_velocity_1e5_m_per_s": 7.84, "resistivity_times_mean_free_path_1e-16_ohm_m2": 20.0, "lowest_plasma_frequency_eV": 2.57, "highest_plasma_frequency_eV": 5.49, "resistivity_times_mean_free_path_along_best_axis_1e-16_ohm_m2": 13.6, "resistivity_times_mean_free_path_along_worst_axis_1e-16_ohm_m2": 52.2}, "ground_state": {"method": "r²SCAN", "program": "our DFT code", "energy_above_hull_meV_per_atom": 0, "magnetic_order_without_4f_moments": "none"}, "notes_on_the_results": {"notes": ["The plasma frequency is 5.49 eV along a, 4.94 along c and 2.57 along b, with a root mean square of 4.51. On their own k-mesh, these sums have 0.30 states per eV and atom at the Fermi level.", "The resistivity times λ is 13.6 × 10⁻¹⁶ Ω m² along a, 17.5 along c and 52.2 along b, with a harmonic mean of 20.0.", "The remaining notes are on the crystal's structure and ground state.", "Learned potentials relaxed some other structures of this formula and put them higher, and DFT didn't calculate them, so one may still be lower."]}, "run_times": {"this_property": ["Our DFT code, r²SCAN single point with band energies, 5 runs (9 atoms, 243 k-points): from 12 s (bands at 85 k-points) to 18 s (bands at 320 k-points) on 16 vCPUs (AMD EPYC), summing to 71 s.", "BoltzTraP2, band interpolation and Boltzmann transport, 3 runs (9 atoms, 5 bands): from 6 s (85 irreducible k-points) to 8 s (440 irreducible k-points) on 4 vCPUs (AMD EPYC), summing to 20 s.", "Together these used 20 vCPU-minutes."]}}